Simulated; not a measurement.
{"formula": "Li2Se", "space_group": "Fm-3m", "property": "relaxed structure and ground state", "method": {"name": "r²SCAN", "program": "dft", "in_general": "The crystal is relaxed with density functional theory in a plane-wave PAW code, using r²SCAN, a meta-GGA functional, with spin. DFT starts from a learned potential's guess (PET-MAD or PET-OMat) where that lies near the starting structure, and from the starting structure too where the guess goes far. A few collinear magnetic orders are tried wherever a moment survives, and the relaxation keeps the starting symmetry unless such an order lowers it. All this is at 0 K, for perfectly ordered crystals, without zero-point energy, spin–orbit coupling, a Hubbard U or long-range dispersion forces."}, "values": {"volume_Å3_per_atom": 17.86, "density_g_per_cm3": 2.88, "formation_energy_eV_per_atom": -1.429, "cohesive_energy_eV_per_atom": 3.32, "band_gap_eV": 3.48, "least_direct_gap_eV": 4.1, "magnetic_order": "none"}, "structure": {"cell": {"a": 5.985}, "sites": [["Li", "8c", 0.25, 0.25, 0.25], ["Se", "4a", 0, 0, 0]], "relaxed_in": "r²SCAN", "starting_structure": "a measured one from the Crystallography Open Database", "before_relaxation": {"space_group": "Fm-3m", "cell": {"a": 6.005}, "sites": [["Li", "8c", 0.25, 0.25, 0.25], ["Se", "4a", 0, 0, 0]]}}, "measured": ["Measured at an unlisted temperature: a = 6.005 Å (Zintl et al., Zeitschrift für Elektrochemie und angewandte physikalische Chemie 40, 588, 1934; COD 1011373). Cells that old were often given in kX units, and so may be 0.2% too short. The relaxed volume is 1.0% smaller."], "notes_on_the_results": {"notes": ["Relaxed Li₂Se: space group Fm-3m, 3 atoms in the primitive cell, 17.86 Å³ per atom, 2.88 g/cm³", "Neighbours: Li has 4 Se at 2.59 Å [LiSe₄ tetrahedron]. Se has 8 Li at 2.59 Å [SeLi₈ cube]. The shortest Li–Li distance is 2.99 Å.", "Formation energy: −1.429 eV per atom, from bcc Li (space group Im-3m) and trigonal Se (space group P3_121).", "Magnetism: no moments survive from a start with parallel spins.", "Band gap (r²SCAN): 3.48 eV, indirect, from Γ to X. The least direct gap is 4.10 eV, at Γ."]}, "run_times": {"this_calculation": ["r²SCAN single point, 2 runs (3 atoms): 4 s (9×9×9 k-mesh) and 5 s (6×6×6 k-mesh, spin-polarised) on 4 vCPUs (Intel Xeon).", "r²SCAN relaxation (3 atoms, 6×6×6 k-mesh, 2 steps): 4 s on 4 vCPUs (Intel Xeon).", "r²SCAN single point with band energies, 2 runs (3 atoms, 6×6×6 k-mesh): 3 s (bands at 46 k-points) and 4 s (bands at 6 k-points) on 4 vCPUs (Intel Xeon).", "Together these used 80 vCPU-seconds."]}}